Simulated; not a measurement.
{"formula": "TiCoPd2", "space_group": "P4/mmm", "property": "Bader charges", "method": {"name": "r²SCAN, with Bader's analysis of the density", "program": "our DFT code", "known_error": "In our tests on over 100 crystals, our DFT code's and VASP's mean charges of an element differed by 0.01 e in the median, and by about 0.3 e at most, in perchlorates, where our DFT code's match a calculation with all the electrons."}, "notes": ["A Bader charge is not an oxidation state: in a salt it's usually smaller, and in an alloy it also counts how the atoms share the space.", "Our own script averages the atoms' charges, and gives any maximum of the density on a bond between two like atoms of a non-metal or metalloid to those atoms.", "Electrons between the atoms, as in an electride, count as an atom's unless the density has a maximum there.", "The remaining notes are on the crystal's structure and ground state.", "r²SCAN puts the magnetic metals Cr, Fe and Co too low in energy beside many of their compounds, so one that has been made can seem unstable, most of all where that element is among its competing phases.", "r²SCAN can give a metal moments that are too large, or that the real one lacks, and can choose the wrong order."], "structure": {"cell": {"a": 3.81, "c": 3.814}, "sites": [["Ti", "1a", 0, 0, 0], ["Co", "1c", 0.5, 0.5, 0], ["Pd", "2e", 0, 0.5, 0.5]], "relaxed_in": "r²SCAN", "starting_structure": "a calculated one from the Alexandria database"}, "values": {"mean_charges_e": {"Ti": 1.51, "Co": -0.05, "Pd": -0.73}, "mean_basin_volumes_Å3": {"Ti": 9.4, "Co": 12.5, "Pd": 16.7}}, "ground_state": {"method": "r²SCAN", "program": "our DFT code", "energy_above_hull_meV_per_atom": 83, "magnetic_order": "ferrimagnetic"}, "run_times": {"this_property": ["Our DFT code, r²SCAN single point with Bader charges (4 atoms, 3,920 k-points, spin-polarised): 95 s on 4 vCPUs (AMD EPYC)."]}}